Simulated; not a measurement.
{"formula": "ZnAl2Te3Se", "space_group": "P1", "property": "infrared spectrum", "method": {"name": "r²SCAN+rVV10, from the harmonic vibrations at Γ and the Born charges, with the response to a field in r²SCAN", "program": "dft", "known_error": "In our tests of r²SCAN on 200 measured infrared and Raman lines of 41 crystals, half of the frequencies were within 1.6% and nine in ten within 7%, soft ones worst, but no intensity was compared with a measurement."}, "notes": ["By symmetry, the optical modes are 18A, seen in both Raman and infrared spectra.", "Only a few kinds of bond are examined in naming a mode's motion, so it may also stretch others.", "The lines are at their harmonic, transverse frequencies. Stability away from Γ wasn't calculated. Intensities are areas, averaged over directions and for a mole of the formula as it's written. A relative one has the largest as 100. Only the main shares of the kinetic energy are given.", "The values leave out spin–orbit coupling.", "The remaining notes are on the crystal's structure and ground state.", "The gap in r²SCAN+rVV10 is typically 20 to 30% too narrow, by our tests.", "With spin–orbit coupling a gap in r²SCAN+rVV10 is usually too narrow, so it needn't be nearer the real one than the gap without."], "values": {"infrared_active_lines": 18, "strongest_line_cm-1": 282, "its_intensity_km_per_mol": 460, "total_intensity_km_per_mol": 1887, "highest_polar_longitudinal_frequency_cm-1": 361, "lines": [{"frequency_cm-1": 66, "symmetry": "A", "relative_intensity": 0, "raman_active": true, "kinetic_energy": "Te 66%, Zn 21%"}, {"frequency_cm-1": 70, "symmetry": "A", "relative_intensity": 1, "raman_active": true, "kinetic_energy": "Te 61%, Zn 19%, Se 16%"}, {"frequency_cm-1": 85, "symmetry": "A", "relative_intensity": 0, "raman_active": true, "kinetic_energy": "Te 54%, Zn 30%"}, {"frequency_cm-1": 92, "symmetry": "A", "relative_intensity": 0, "raman_active": true, "kinetic_energy": "Te 79%"}, {"frequency_cm-1": 99, "symmetry": "A", "relative_intensity": 0, "raman_active": true, "kinetic_energy": "Te 53%, Se 27%"}, {"frequency_cm-1": 107, "symmetry": "A", "relative_intensity": 2, "raman_active": true, "kinetic_energy": "Te 91%"}, {"frequency_cm-1": 118, "symmetry": "A", "relative_intensity": 1, "raman_active": true, "kinetic_energy": "Se 56%, Te 40%"}, {"frequency_cm-1": 146, "symmetry": "A", "relative_intensity": 1, "raman_active": true, "kinetic_energy": "Te 70%, Se 22%"}, {"frequency_cm-1": 165, "symmetry": "A", "relative_intensity": 4, "raman_active": true, "kinetic_energy": "Te 56%, Se 28%"}, {"frequency_cm-1": 170, "symmetry": "A", "relative_intensity": 16, "raman_active": true, "kinetic_energy": "Zn 47%, Te 33%, Se 19%"}, {"frequency_cm-1": 172, "symmetry": "A", "relative_intensity": 20, "raman_active": true, "kinetic_energy": "Zn 63%, Te 32%"}, {"frequency_cm-1": 192, "symmetry": "A", "relative_intensity": 18, "raman_active": true, "kinetic_energy": "Zn 48%, Se 35%, Te 17%", "motion": "stretches Zn–Se"}, {"frequency_cm-1": 282, "symmetry": "A", "relative_intensity": 100, "raman_active": true, "kinetic_energy": "Al 83%, Te 15%"}, {"frequency_cm-1": 299, "symmetry": "A", "relative_intensity": 62, "raman_active": true, "kinetic_energy": "Al 86%"}, {"frequency_cm-1": 308, "symmetry": "A", "relative_intensity": 35, "raman_active": true, "kinetic_energy": "Al 84%", "motion": "stretches Al–Se"}, {"frequency_cm-1": 328, "symmetry": "A", "relative_intensity": 60, "raman_active": true, "kinetic_energy": "Al 90%"}, {"frequency_cm-1": 334, "symmetry": "A", "relative_intensity": 66, "raman_active": true, "kinetic_energy": "Al 85%", "motion": "stretches Al–Se"}, {"frequency_cm-1": 350, "symmetry": "A", "relative_intensity": 23, "raman_active": true, "kinetic_energy": "Al 89%", "motion": "stretches Al–Se"}]}, "structure": {"cell": {"a": 5.896, "b": 5.9, "c": 7.099, "alpha": 114.45, "beta": 113.51, "gamma": 90.85}, "sites": [["Zn", "1a", 0, 0, 0], ["Al", "1a", 0.247, 0.719, 0.4838], ["Al", "1a", 0.4812, 0.4803, 0.0031], ["Te", "1a", 0.0933, 0.5858, 0.7297], ["Te", "1a", 0.6203, 0.1213, 0.7288], ["Te", "1a", 0.8624, 0.8787, 0.2656], ["Se", "1a", 0.3747, 0.3641, 0.2517]], "relaxed_in": "r²SCAN+rVV10", "starting_structure": "a calculated one from the Open Quantum Materials Database"}, "ground_state": {"method": "r²SCAN+rVV10", "program": "dft", "energy_above_hull_meV_per_atom": 13, "magnetic_order": "none"}, "notes_on_the_results": {"notes": ["The Born charges, as means over directions and each element's atoms, are 2.06 for Zn, 2.43 for Al, −1.61 for Te and −2.09 for Se. A line's dipole needn't follow from the mean Born charges, since their principal values run from −2.16 to −0.76 for Te and from −2.66 to −1.21 for Se."]}, "run_times": {"this_property": ["r²SCAN+rVV10 finite-difference Γ-point phonons with their ground state (7 atoms, 96 k-points): 2.0 min on 16 vCPUs (AMD EPYC).", "r²SCAN DFPT permittivity and Born charges with their ground state (7 atoms, 96 k-points, 180-point k-mesh for the density and further k-points of its own for the field's response): 51 s on 16 vCPUs (AMD EPYC).", "Together these used 46 vCPU-minutes."]}}